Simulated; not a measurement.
{"formula": "Bi2Ge3S6", "space_group": "R3m", "property": "optical response and colour of a metal", "method": {"name": "r²SCAN+rVV10", "program": "dft", "known_error": "In our tests on 21 metals, its reflectance near 633 nm missed the measured one by 4 percentage points in the median, but by 19 to 28 in copper, TiN and AuAl₂, and in an earlier test by 38 in VN."}, "notes": ["The spectrum is that of independent particles, without local fields or spin–orbit coupling. The free electrons' damping isn't calculated, but taken as 0.1 eV. The transitions between bands are smeared by 0.1 eV, and their lifetimes, which would smooth peaks and dips, are left out.", "A reflectance is a flat surface's at normal incidence, and the colour is that of its mirror reflection in daylight. They and ε are means over polarisations. The film is free-standing and has that mean ε, and the sunlight is AM1.5G. The sphere is far smaller than the wavelength, and a value for a range is a mean over photon energy.", "Local fields would change ε most for light polarised perpendicular to its layers."], "caution": "Some of these results are doubtful; see the notes after them.", "values": {"unscreened_plasma_energy_of_free_electrons_eV": null, "polarisation_of_plasmon_and_onset": "none, as they are those of the mean ε", "lowest_plasmon_eV": null, "interband_onset_eV": 0.37, "reflectance_percent": {"450 nm": 46, "550 nm": 46, "633 nm": 45, "650 nm": 45}, "permittivity_at_633_nm": {"ε1": 16, "ε2": 15}, "interband_ε2": {"0.5 eV": 5.8, "0.75 eV": 9.7, "1 eV": 10, "1.25 eV": 6.9, "1.5 eV": 13, "2 eV": 15, "3 eV": 20, "5 eV": 7.8}, "colour_CIELAB": {"L*": 73, "a*": 0, "b*": -1, "C*": 1}, "sunlight_absorbed_by_an_opaque_piece_percent": 56, "daylight_through_a_10_nm_film_percent": 25, "width_of_hyperbolic_range_eV": 0.0, "absorption_of_a_small_sphere_in_water_um2_per_um3": {"400 to 700 nm": 8.0, "700 to 1350 nm": 2.6}, "mean_interband_ε2_from_800_to_2500_nm": 9.4}, "structure": {"cell": {"a": 3.808, "c": 60.313}, "sites": [["Bi", "3a", 0, 0, 0], ["Bi", "3a", 0, 0, 0.2684], ["Ge", "3a", 0, 0, 0.4532], ["Ge", "3a", 0, 0, 0.5383], ["Ge", "3a", 0, 0, 0.7295], ["S", "3a", 0, 0, 0.0829], ["S", "3a", 0, 0, 0.1856], ["S", "3a", 0, 0, 0.3602], ["S", "3a", 0, 0, 0.6346], ["S", "3a", 0, 0, 0.806], ["S", "3a", 0, 0, 0.9087]], "relaxed_in": "r²SCAN+rVV10", "starting_structure": "a calculated one from the Alexandria database"}, "ground_state": {"method": "r²SCAN+rVV10", "program": "dft", "energy_above_hull_meV_per_atom": 130, "magnetic_order": "none"}, "notes_on_the_results": {"notes": ["In this method it is a semimetal, whose few free carriers depend on how the Fermi level is smeared. Their plasma energy comes out about 1.3 eV (1.5 across c and 0.6 along c), which is too rough to count as a value, and the plasmon gets none either.", "Up to 8 eV, the mean ε₂ of the transitions between bands has local peaks of 11 at 0.9 eV and 23 at 3.3 eV. It first reaches 1 at 0.37 eV.", "At 633 nm, depending on the polarisation, it reflects 44% across c and 48% along c, a contrast of 4 points.", "The absorption of a small sphere of it in water has no strong, clear peak between 0.5 and 5 eV, but rises to 69 μm² per μm³ by 5 eV. The sphere's plasmon needs ε₁ near −3.5 and a small ε₂.", "From 3.40 eV to 3.67 eV, ε₁ is negative for one polarisation and positive for another. But to count as hyperbolic it has to be larger in size than ε₂ in both, and no such range is 0.05 eV wide. Within that stretch it comes nearest at 3.58 eV, where ε is −3.7 + 16i across c and 5.3 + 23i along c.", "The remaining notes are on the crystal's structure and ground state.", "Another structure of this formula, one built by analogy with a form of Pb₃Bi₂S₆, in space group C2/m, lies 41 meV per atom below the crystal.", "Spin–orbit coupling takes the ground state's density of states at the Fermi level from 0.16 to 0.21 per eV per atom."]}, "run_times": {"this_property": ["r²SCAN+rVV10 single point with independent-particle optics (11 atoms, 289 k-points, 71 empty bands): 15 min on 4 vCPUs (AMD EPYC)."]}}